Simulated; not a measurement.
{"formula": "GaAs", "space_group": "F-43m", "property": "the electronic and static permittivities, Born charges and optical vibrations at Γ", "method": {"name": "the dielectric response, starting from the crystal as relaxed in PBE+D3", "program": "our DFT code", "run_in": "PBE+D3", "as_run": ["Our DFT code calculated the response to a field and the vibrations at Γ by perturbation theory in PBE+D3, for the relaxed crystal. The k-mesh may be coarse for the vibrations. It wasn't refined further, since a small error in their forces would change the static permittivity by under 4%."], "by_quantity": ["birefringence: PBE+D3, of the electrons alone, at long wavelengths; in size", "refractive index: PBE+D3, of the electrons alone, at long wavelengths"], "in_general": "Perturbation theory gives the electronic permittivity and, except in most magnets, the Born charges. Where it can't take the ground state's functional, another stands in. Harmonic vibrations give the ions' part. Against measurements, r²SCAN's electronic permittivity was typically 5% off (HSE06's 2%), at worst 31% high or 66% low, and the top frequency 3%. Across 120 crystals, r²SCAN's static permittivity was typically 4% off below 20, and 21% above. Our DFT code gives the electrons' response and force constants. A repeat uses VASP. Our own scripts take slopes where runs give only forces or Berry phases, impose symmetry and sum rules, find the modes, and apply Gonze and Lee's formulas.", "caveats": ["In our tests r²SCAN's ε∞ was 7% above measurement in GaAs, but 29% in Cu₂O, whose band edge has d states."]}, "caution": "Some of these results are doubtful; see the notes after them.", "values": {"electronic_permittivity": 14.02, "static_permittivity": 16.0, "refractive_index": 3.744, "birefringence": 0, "lowest_optical_vibration_at_Γ_in_cm⁻¹": 264, "highest_vibration_at_Γ_without_the_longitudinal_shift_in_cm⁻¹": 264, "highest_vibration_at_Γ_with_the_longitudinal_shift_in_cm⁻¹": 281}, "structure": {"cell": {"a": 5.675}, "sites": [["Ga", "4a", 0, 0, 0], ["As", "4c", 0.25, 0.25, 0.25]], "relaxed_in": "PBE+D3", "starting_structure": "a measured one from the Crystallography Open Database"}, "notes_on_the_results": {"notes": ["Our DFT code calculated the response to a field and the vibrations at Γ by perturbation theory in PBE+D3, for the relaxed crystal. The k-mesh may be coarse for the vibrations. It wasn't refined further, since a small error in their forces would change the static permittivity by under 4%.", "Electronic permittivity ε∞, with the ions held: 14.02. Well below the gap and above the vibrations, the mean gives a refractive index of 3.744. In PBE+D3, whose gaps are usually too narrow, the least direct gap is only 0.43 eV, so the index and the figures that follow from it may be too large. In our tests r²SCAN's ε∞ was 7% above measurement in GaAs, but 29% in Cu₂O, whose band edge has d states.", "Born charges in e, as means over directions: Ga +2.14, As −2.14.", "Static permittivity, with the ions free and the cell held: 16.0. The ions' part comes from the vibration at 264 cm⁻¹, whose kinetic energy is 52% Ga and 48% As.", "Optical vibrations at Γ, without the longitudinal shift, in cm⁻¹: 264* (×3). Those marked * are infrared-active. With the field that a long polar wave brings, the highest frequency in any direction is 281 cm⁻¹."], "on_the_method": {"caveats": ["In PBE+D3, whose gaps are usually too narrow, the least direct gap is only 0.43 eV, so the index and the figures that follow from it may be too large."]}}, "run_times": {"this_calculation": ["Our DFT code, PBE+D3 DFPT Γ-point phonons, permittivity and Born charges with their ground state (2 atoms, 9×9×9 k-mesh, 12×12×12 non-uniform k-mesh for the field's response in a reduced basis): 55 s on 4 vCPUs (Intel Xeon)."]}}